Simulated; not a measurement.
{"formula": "La2Cu5Zn12", "space_group": "R-3m", "property": "electric field gradients and quadrupole couplings", "method": {"name": "r²SCAN", "program": "dft", "known_error": "In our tests on 74 crystals, 83 quadrupole couplings of various elements lay typically 10% from the measured ones, and within 25% four times in five, though small ones can be far off."}, "notes": ["The gradients are for atoms at rest. Vzz is the tensor's principal value of largest size. A coupling is the size of eQVzz/h, for the isotope's tabulated quadrupole moment Q (Stone, IAEA, INDC(NDS)-0833, 2021). A site's number counts its element's sites in the structure's order."], "caution": "Some of these results are doubtful; see the notes after them.", "structure": {"cell": {"a": 8.896, "c": 12.956}, "sites": [["La", "6c", 0, 0, 0.3401], ["Cu", "6c", 0, 0, 0.1001], ["Cu", "9d", 0.5, 0, 0.5], ["Zn", "18f", 0.2839, 0, 0], ["Zn", "18h", 0.1624, 0.8376, 0.1791]], "relaxed_in": "r²SCAN", "starting_structure": "a calculated one from the Alexandria database"}, "values": {"sites": {"La": {"Vzz_1e21_V_per_m2": -0.44, "asymmetry": 0.0, "isotope": "139La", "quadrupole_coupling_size_MHz": 2.22, "highest_NQR_line_MHz": 0.475}, "Cu1": {"Vzz_1e21_V_per_m2": 1.01, "asymmetry": 0.0, "Vzz_axis": "along c (towards a neighbouring Cu)", "isotope": "63Cu", "quadrupole_coupling_size_MHz": 5.37, "highest_NQR_line_MHz": 2.69}, "Cu2": {"Vzz_1e21_V_per_m2": 1.58, "asymmetry": 0.68, "Vzz_axis": "at right angles to c", "isotope": "63Cu", "quadrupole_coupling_size_MHz": 8.42, "highest_NQR_line_MHz": 4.52}, "Zn1": {"Vzz_1e21_V_per_m2": -3.38, "asymmetry": 0.72, "isotope": "67Zn", "quadrupole_coupling_size_MHz": 9.97, "highest_NQR_line_MHz": 2.76}, "Zn2": {"Vzz_1e21_V_per_m2": 1.3, "asymmetry": 0.52, "isotope": "67Zn", "quadrupole_coupling_size_MHz": 3.83, "highest_NQR_line_MHz": 1.1}}}, "ground_state": {"method": "r²SCAN", "program": "dft", "energy_above_hull_meV_per_atom": 20, "magnetic_order": "none"}, "notes_on_the_results": {"notes": ["By Löwdin's projections, Cu1's d orbitals hold 9.81 electrons, and dxy + dx²−y² − (dxz + dyz)/2 − dz² is 0.00, with z along the axis of Vzz; Cu2's d orbitals hold 9.80 electrons, and dxy + dx²−y² − (dxz + dyz)/2 − dz² is −0.01, with z along the axis of Vzz. These counts move charge from anions to cations, so they compare only between sites with like neighbours, and to about 0.03 electron. A positive imbalance makes Vzz more positive, but uneven p orbitals, which aren't counted, often outweigh it.", "At La, Zn1 and Zn2, a coarser mesh of k-points may change the gradient by up to a quarter, or by 0.04 × 10²¹ V/m² where it is small."]}, "run_times": {"this_property": ["r²SCAN single point with electric field gradients, 2 runs (19 atoms): 19 s (400 k-points) and 35 s (686 k-points) on 16 vCPUs (AMD EPYC).", "r²SCAN single point (19 atoms, 400 k-points): 21 s on 16 vCPUs (AMD EPYC).", "Together these used 20 vCPU-minutes."]}}